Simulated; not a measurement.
{"formula": "Co3Mn3Ti2O16", "space_group": "Cm", "property": "electric field gradients and quadrupole couplings", "method": {"name": "r²SCAN+U (U = 2.3 eV on Co, 1.7 eV on Mn and 1.4 eV on Ti)", "program": "dft", "known_error": "In our tests on 74 crystals, none a known magnet or with a U, 83 quadrupole couplings lay typically 10% from the measured ones, but small ones can be far off, and in four salts with nearly degenerate d orbitals Fe's Mössbauer splittings were mostly 1.6 to 3 times too large."}, "notes": ["The gradients are for atoms at rest. Vzz is the tensor's principal value of largest size. A coupling is the size of eQVzz/h, for the isotope's tabulated quadrupole moment Q (Stone, IAEA, INDC(NDS)-0833, 2021). A site's number counts its element's sites in the structure's order.", "The gradients are those of the magnetic state, whose order, uneven filling of the orbitals or slight distortion can give a site a gradient or an asymmetry that the structure's symmetry forbids. Where it makes a site's atoms differ, the largest is given. An NQR line leaves out the hyperfine field of that order, which would split it.", "The remaining notes are on the crystal's structure and ground state.", "In our tests on oxides, the gap in r²SCAN with a U missed measured ones by 0.5 eV on average, and was about as often too wide as too narrow.", "r²SCAN+U can choose the wrong magnetic order, or give one to a crystal that really has none."], "caution": "Some of these results are doubtful; see the notes after them.", "structure": {"cell": {"a": 9.737, "b": 5.632, "c": 8.908, "beta": 90.79}, "sites": [["Co", "2a", 0, 0, 0], ["Co", "4b", 0.0842, 0.2517, 0.499], ["Mn", "2a", 0.3361, 0, 0.4967], ["Mn", "4b", 0.2511, 0.2524, 0.9963], ["Ti", "2a", 0.5013, 0, 0.2182], ["Ti", "2a", 0.8363, 0, 0.7162], ["O", "2a", 0.0059, 0, 0.6052], ["O", "2a", 0.1674, 0, 0.3921], ["O", "2a", 0.1669, 0, 0.892], ["O", "2a", 0.3343, 0, 0.111], ["O", "2a", 0.5015, 0, 0.6077], ["O", "2a", 0.6493, 0, 0.3834], ["O", "2a", 0.686, 0, 0.8735], ["O", "2a", 0.8338, 0, 0.1075], ["O", "4b", 0.085, 0.2448, 0.1083], ["O", "4b", 0.2496, 0.2476, 0.609], ["O", "4b", 0.4103, 0.2798, 0.8782], ["O", "4b", 0.4293, 0.2237, 0.3771]], "relaxed_in": "r²SCAN+U (U = 2.3 eV on Co, 1.7 eV on Mn and 1.4 eV on Ti)", "starting_structure": "a calculated one from the Materials Project"}, "values": {"sites": {"Co1": {"Vzz_1e21_V_per_m2": -16.3, "asymmetry": 0.01, "Vzz_axis": "towards a neighbouring O", "isotope": "59Co", "quadrupole_coupling_size_MHz": 166, "highest_NQR_line_MHz": 35.5}, "Co2": {"Vzz_1e21_V_per_m2": -17.8, "asymmetry": 0.07, "Vzz_axis": "towards a neighbouring O", "isotope": "59Co", "quadrupole_coupling_size_MHz": 181, "highest_NQR_line_MHz": 38.7}, "Mn1": {"Vzz_1e21_V_per_m2": -3.27, "asymmetry": 0.09, "isotope": "55Mn", "quadrupole_coupling_size_MHz": 26.1, "highest_NQR_line_MHz": 7.82}, "Mn2": {"Vzz_1e21_V_per_m2": -2.16, "asymmetry": 0.5, "isotope": "55Mn", "quadrupole_coupling_size_MHz": 17.2, "highest_NQR_line_MHz": 4.94}, "Ti1": {"Vzz_1e21_V_per_m2": -2.38, "asymmetry": 0.11, "isotope": "49Ti", "quadrupole_coupling_size_MHz": 14.2, "highest_NQR_line_MHz": 3.04}, "Ti2": {"Vzz_1e21_V_per_m2": -2.27, "asymmetry": 0.29, "isotope": "49Ti", "quadrupole_coupling_size_MHz": 13.6, "highest_NQR_line_MHz": 2.89}, "O1": {"Vzz_1e21_V_per_m2": -7.84, "asymmetry": 0.25, "isotope": "17O", "quadrupole_coupling_size_MHz": 4.85, "highest_NQR_line_MHz": 1.44}, "O2": {"Vzz_1e21_V_per_m2": -5.26, "asymmetry": 0.42, "isotope": "17O", "quadrupole_coupling_size_MHz": 3.26, "highest_NQR_line_MHz": 0.947}, "O3": {"Vzz_1e21_V_per_m2": -4.51, "asymmetry": 0.58, "isotope": "17O", "quadrupole_coupling_size_MHz": 2.79, "highest_NQR_line_MHz": 0.79}, "O4": {"Vzz_1e21_V_per_m2": -6.62, "asymmetry": 0.04, "isotope": "17O", "quadrupole_coupling_size_MHz": 4.1, "highest_NQR_line_MHz": 1.23}, "O5": {"Vzz_1e21_V_per_m2": -4.65, "asymmetry": 0.4, "isotope": "17O", "quadrupole_coupling_size_MHz": 2.88, "highest_NQR_line_MHz": 0.837}, "O6": {"Vzz_1e21_V_per_m2": -8.64, "asymmetry": 0.53, "isotope": "17O", "quadrupole_coupling_size_MHz": 5.35, "highest_NQR_line_MHz": 1.53}, "O7": {"Vzz_1e21_V_per_m2": -6.79, "asymmetry": 0.4, "isotope": "17O", "quadrupole_coupling_size_MHz": 4.2, "highest_NQR_line_MHz": 1.22}, "O8": {"Vzz_1e21_V_per_m2": -3.83, "asymmetry": 0.99, "isotope": "17O", "quadrupole_coupling_size_MHz": 2.37, "highest_NQR_line_MHz": 0.628}, "O9": {"Vzz_1e21_V_per_m2": -7.32, "asymmetry": 0.56, "isotope": "17O", "quadrupole_coupling_size_MHz": 4.53, "highest_NQR_line_MHz": 1.29}, "O10": {"Vzz_1e21_V_per_m2": -6.88, "asymmetry": 0.56, "isotope": "17O", "quadrupole_coupling_size_MHz": 4.26, "highest_NQR_line_MHz": 1.21}, "O11": {"Vzz_1e21_V_per_m2": -7.66, "asymmetry": 0.93, "isotope": "17O", "quadrupole_coupling_size_MHz": 4.74, "highest_NQR_line_MHz": 1.27}, "O12": {"Vzz_1e21_V_per_m2": -7.26, "asymmetry": 0.96, "isotope": "17O", "quadrupole_coupling_size_MHz": 4.49, "highest_NQR_line_MHz": 1.2}}}, "ground_state": {"method": "r²SCAN+U", "program": "dft", "energy_above_hull_meV_per_atom": 117, "magnetic_order": "antiferromagnetic"}, "notes_on_the_results": {"notes": ["By Löwdin's projections, Co1's d orbitals hold 7.09 electrons, and dxy + dx²−y² − (dxz + dyz)/2 − dz² is −0.56, with z along the axis of Vzz; Co2's d orbitals hold 7.08 electrons, and dxy + dx²−y² − (dxz + dyz)/2 − dz² is −0.59, with z along the axis of Vzz. These counts move charge from anions to cations, so they compare only between sites with like neighbours, and to about 0.03 electron. A positive imbalance makes Vzz more positive, but uneven p orbitals, which aren't counted, often outweigh it.", "Where the asymmetry is near 1, Vzz's sign and axis say little.", "The remaining notes are on the crystal's structure and ground state.", "The electrons with a U may settle in several states, and this is the lowest that a search found in this cell."]}, "run_times": {"this_property": ["r²SCAN+U single point with electric field gradients (48 atoms, 90 k-points, spin-polarised): 5.1 min on 16 vCPUs (AMD EPYC).", "r²SCAN+U single point (48 atoms, 90 k-points, spin-polarised): 6.4 min on 16 vCPUs (AMD EPYC).", "Together these used 3.1 vCPU-hours."]}}